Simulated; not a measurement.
{"formula": "Ca2TeSe", "space_group": "P4/mmm", "property": "effective masses", "method": {"name": "r²SCAN+rVV10 without spin–orbit coupling or phonons, as the bare bands' conductivity masses, averaged over each edge's carriers at 300 K", "program": "The DFT code and BoltzTraP2 26.3.1", "known_error": "In our tests against HSE06 with spin–orbit coupling, r²SCAN's mean masses were 8% off for the electrons of 12 semiconductors and 13% off for the holes of nine, which were mostly too light."}, "notes": ["A carrier's mass is the harmonic mean over directions.", "The distance to the next band is the least at one k-point, among the states within 0.1 eV of the edge.", "Spin–orbit coupling on its heavy atoms can change the masses markedly.", "Spin–orbit coupling splits a degenerate valence top, and can make the holes' density-of-states mass lighter.", "The remaining notes are on the crystal's structure and ground state.", "The gap in r²SCAN+rVV10 is typically 20 to 30% too narrow, by our tests.", "With spin–orbit coupling a gap in r²SCAN+rVV10 is usually too narrow, so it needn't be nearer the real one than the gap without."], "caution": "The crystal's structure or ground state is in some doubt; see the notes after the results.", "structure": {"cell": {"a": 4.345, "c": 6.145}, "sites": [["Ca", "1a", 0, 0, 0], ["Ca", "1d", 0.5, 0.5, 0.5], ["Te", "1b", 0, 0, 0.5], ["Se", "1c", 0.5, 0.5, 0]], "relaxed_in": "r²SCAN+rVV10", "starting_structure": "a calculated one from the Alexandria database"}, "values": {"electron_mass_mₑ": 0.37, "electron_masses_by_direction_mₑ": {"in the ab plane": 0.31, "along c": 0.65}, "electron_density_of_states_mass_mₑ": 0.59, "effective_density_of_conduction_states_at_300_K_per_cm3": 1.1e+19, "conduction_bottom_at": "Γ", "distance_to_the_next_conduction_band_eV": 0.0, "hole_mass_mₑ": 0.63, "hole_masses_by_direction_mₑ": {"in the ab plane": 0.58, "along c": 0.76}, "hole_density_of_states_mass_mₑ": 1.0, "effective_density_of_valence_states_at_300_K_per_cm3": 2.5e+19, "valence_top_at": "Γ", "distance_to_the_next_valence_band_eV": 0.0}, "ground_state": {"method": "r²SCAN+rVV10", "program": "dft", "energy_above_hull_meV_per_atom": 49, "magnetic_order": "none"}, "notes_on_the_results": {"notes": ["Two bands meet at the valence top, to within 5 meV.", "The remaining notes are on the crystal's structure and ground state.", "Another structure of this formula, one from Alexandria in space group R-3m, lies 28 meV per atom below the crystal."]}, "run_times": {"this_property": ["r²SCAN+rVV10 single point with band energies, 6 runs (4 atoms, 72 k-points): from 7 s (bands at 60 k-points) to 14 s (bands at 192 k-points) on 4 vCPUs, summing to 60 s.", "BoltzTraP2, band interpolation and Boltzmann transport (4 atoms, 5 bands, 520 irreducible k-points): 21 s on 4 vCPUs (Intel Xeon).", "Together these used 5.4 vCPU-minutes."]}}